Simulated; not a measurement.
{"material": "amorphous Hf₆₅Al₃₅ oxide", "family": "amorphous high-κ oxides", "design": {"base": "Hf", "second": "Al", "second_percent": 35, "third": null, "third_percent": 0, "fourth": null, "fourth_percent": 0, "nitrogen": 0}, "nominal_atomic_percent": {"Al": 12.39, "Hf": 23.01, "O": 64.6}, "method": "One cell of this glass, which learned potentials quenched from the melt and DFT then relaxed. One cell's values scatter about the glass's. Springs kept the hot anions from pairing. So fast a quench leaves more disorder than a real glass has, and the composition may really crystallise or unmix. VASP then calculated the cells in r²SCAN+rVV10 at one k-point, without spin. A cell counts as relaxed if no force is over 0.15 eV/Å. A learned potential proposes how the ions follow a strain or a field, and directions in which it slides are pinned. That can leave one cell's modulus a fifth too high. The moduli are Voigt's averages, an upper bound. Neighbours are counted within 1.32 times the cation's usual distance to its three nearest anions, and their means are over the cations. The mean bond length averages each kind of bond's median. The formation energy is from the elements' crystals and molecules, whose runs had their own cutoff and k-meshes, with no correction. The electrons' responses are plain r²SCAN's. The spectrum is of independent electrons on a finer mesh, with the empty bands raised by HSE06's shift. Tauc's line is fitted where α is 30,000 to 200,000 per cm, and no gap is given where it ends well below the cells' lowest transitions. The index is at 633 nm, from ε∞ in a finite field, with that spectrum's dispersion.", "check_against_measurements": {"summary": "Against measurements on dense films and bulk glasses of oxides and oxynitrides, this method's mean error, and its root-mean-square error in a change, were: density 1% low and 5% (45 cases); Young's modulus 18% low and 21% (29 cases); index 1% high and 3% (34 cases); dielectric constant κ 3% low and 37% (76 cases); Tauc gap 13% low and 23% (31 cases, and 1 with no value). Over amorphous materials of all sorts, they were 1% high and 2% for 50 bond lengths, and 1% high and 13% for 53 coordination numbers. No formation energy or thermal conductivity was compared.", "properties": {"density": {"bar": "met", "least_change_taken_as_resolved": "12%"}, "Young's modulus": {"bar": "missed, with an error in a change of 21% (23% among films), against a bar of 11% and 64% for predicting no change", "least_change_taken_as_resolved": "26%"}, "refractive index": {"bar": "missed, with an error in a change of 4.1% among films, against a bar of 3.5% and 19% for predicting no change", "least_change_taken_as_resolved": "7%"}, "dielectric constant κ": {"bar": "missed, with an error in a change of 37% (45% among films), against a bar of 15% and 90% for predicting no change", "least_change_taken_as_resolved": "57%"}, "Tauc gap": {"bar": "missed, with an error in a change of 23%, against a bar of 9% and 39% for predicting no change", "least_change_taken_as_resolved": "26%"}, "mean bond length": {"bar": "missed, with an error in a change of 2.7% among films, against a bar of 2% and 22% for predicting no change", "least_change_taken_as_resolved": "4%"}, "mean coordination number": {"bar": "missed, with an error in a change of 13% (15% among films), against a bar of 10% and 69% for predicting no change", "least_change_taken_as_resolved": "17%"}}}, "atoms_in_the_cell": {"Al": 12, "Hf": 23, "O": 64}, "density_g_per_cm3": 7.642, "youngs_modulus_gpa": 137.675, "mean_coordination": 5.743, "mean_bond_length_angstrom": 2.02, "formation_energy_ev_per_atom": -3.554, "static_dielectric_constant": 15.6, "refractive_index": 1.97, "tauc_gap_ev": 5.646, "bulk_modulus_gpa": 115.334, "shear_modulus_gpa": 52.909, "electronic_dielectric_constant": 3.78, "hse06_gap_between_levels_at_gamma_ev": 5.512, "failures": [], "structure_from_the_learned_potential": {"cubic_cell_side_angstrom": 10.686, "positions_angstrom": {"Al": [[3.249, 8.732, 8.614], [7.532, 8.42, 5.733], [3.616, 3.195, 0.305], [7.333, 7.578, 2.74], [1.655, 4.056, 6.863], [1.219, 2.537, 1.92], [1.874, 6.589, 9.122], [9.072, 4.4, 2.223], [1.566, 6.54, 6.23], [0.303, 4.585, 0.338], [10.064, 3.356, 7.984], [1.318, 4.756, 3.682]], "Hf": [[10.387, 8.772, 7.494], [2.376, 7.783, 2.416], [8.024, 3.187, 9.792], [10.262, 7.586, 0.597], [5.381, 0.182, 6.646], [7.787, 8.775, 9.126], [2.442, 10.486, 0.509], [4.575, 6.435, 5.501], [10.133, 0.652, 9.971], [5.454, 0.398, 9.976], [2.663, 9.649, 5.478], [2.255, 1.091, 7.674], [4.626, 5.563, 2.506], [3.77, 2.768, 4.818], [10.21, 8.46, 4.068], [5.046, 5.981, 9.819], [5.17, 10.528, 2.961], [8.112, 10.292, 1.544], [5.103, 3.276, 7.967], [8.591, 0.469, 4.788], [6.571, 2.655, 2.294], [7.257, 5.841, 7.508], [8.937, 4.114, 5.253]], "O": [[1.446, 0.291, 9.386], [1.172, 10.182, 6.795], [8.396, 4.148, 7.666], [9.652, 5.675, 1.111], [1.999, 5.116, 5.292], [4.569, 10.067, 4.849], [9.553, 9.604, 5.727], [7.594, 5.489, 5.613], [6.897, 9.685, 10.644], [2.344, 5.726, 2.615], [1.006, 0.95, 1.272], [8.273, 7.777, 4.249], [8.502, 8.069, 1.555], [1.619, 8.604, 0.71], [1.625, 8.998, 3.936], [3.712, 9.76, 7.287], [7.425, 0.963, 3.198], [6.498, 6.095, 2.596], [1.493, 8.21, 8.475], [9.53, 10.175, 3.202], [4.29, 6.6, 0.826], [8.295, 7.826, 7.216], [3.734, 1.436, 0.224], [10.041, 4.038, 9.654], [4.203, 1.327, 8.274], [9.757, 9.719, 0.379], [8.592, 1.344, 0.416], [4.008, 4.134, 9.529], [4.866, 3.751, 1.498], [2.98, 7.562, 6.082], [3.284, 3.352, 6.78], [5.495, 2.167, 6.176], [1.629, 5.6, 7.734], [7.051, 10.172, 5.651], [3.92, 9.667, 9.932], [7.709, 3.754, 1.009], [9.315, 10.108, 8.51], [5.27, 5.248, 7.164], [6.331, 10.134, 8.248], [4.905, 1.855, 3.466], [8.978, 2.143, 5.595], [6.344, 2.12, 9.248], [6.036, 0.89, 1.25], [10.419, 3.381, 1.676], [6.494, 7.191, 9.083], [5.984, 7.627, 6.009], [7.936, 3.659, 3.454], [4.124, 7.249, 3.655], [1.081, 6.127, 10.544], [6.549, 9.169, 2.689], [9.25, 1.925, 8.656], [3.55, 9.761, 2.13], [2.79, 1.068, 5.616], [0.171, 7.46, 5.866], [10.611, 4.132, 6.442], [4.586, 4.611, 4.397], [0.349, 7.415, 2.583], [1.946, 3.572, 0.649], [1.116, 2.679, 7.95], [10.218, 4.836, 3.787], [3.608, 7.022, 8.912], [2.008, 3.059, 3.476], [9.571, 7.667, 9.343], [6.552, 4.631, 9.223]]}}, "structure_relaxed_by_dft": {"cubic_cell_side_angstrom": 10.582, "positions_angstrom": {"Al": [[3.244, 8.627, 8.551], [7.561, 8.526, 5.713], [3.625, 3.183, 0.354], [7.254, 7.54, 2.716], [1.374, 3.903, 6.763], [1.238, 2.437, 1.91], [1.922, 6.434, 8.954], [8.897, 4.515, 2.237], [1.633, 6.305, 6.01], [0.343, 4.454, 0.353], [9.529, 2.84, 7.254], [1.085, 4.617, 3.483]], "Hf": [[10.346, 8.574, 7.32], [2.447, 7.641, 2.263], [7.992, 3.233, 9.742], [10.216, 7.499, 0.49], [5.333, 0.197, 6.556], [7.851, 8.879, 9.077], [2.368, 10.399, 0.437], [4.899, 6.426, 5.57], [10.022, 0.843, 9.744], [5.426, 0.439, 9.901], [2.715, 9.342, 5.356], [2.24, 1.012, 7.453], [4.577, 5.511, 2.607], [3.643, 2.775, 4.799], [10.062, 8.218, 3.828], [5.069, 6.028, 9.913], [5.061, 10.413, 2.908], [8.088, 10.257, 1.541], [4.967, 3.249, 7.911], [8.686, 0.542, 4.731], [6.483, 2.642, 2.37], [7.237, 5.948, 7.725], [8.608, 4.424, 5.21]], "O": [[1.448, 0.325, 9.223], [1.196, 9.99, 6.565], [8.146, 4.102, 7.623], [9.496, 5.555, 0.897], [1.806, 4.759, 5.149], [4.592, 9.879, 4.773], [9.403, 9.392, 5.569], [7.097, 5.615, 5.698], [6.81, 9.586, 0.024], [2.39, 5.588, 2.693], [0.843, 0.941, 1.158], [8.095, 7.643, 4.268], [8.673, 8.015, 1.798], [1.575, 8.513, 0.597], [1.614, 8.793, 3.818], [3.676, 9.646, 7.219], [7.564, 1.07, 3.171], [6.496, 6.044, 2.345], [1.512, 8.078, 8.367], [9.568, 10.1, 3.143], [4.088, 6.66, 0.973], [8.26, 7.784, 7.166], [3.695, 1.425, 0.298], [10.093, 3.278, 9.915], [4.168, 1.285, 8.218], [9.514, 9.591, 0.116], [8.48, 1.314, 0.373], [4.039, 4.19, 9.547], [4.827, 3.739, 1.555], [3.066, 7.309, 6.009], [3.057, 3.171, 6.85], [5.434, 2.223, 6.171], [1.657, 5.449, 7.579], [7.072, 10.287, 5.546], [3.905, 9.594, 9.849], [7.723, 3.625, 1.132], [9.397, 10.033, 8.265], [5.234, 5.3, 7.393], [6.376, 10.194, 8.185], [4.857, 1.812, 3.515], [8.945, 2.305, 5.609], [6.174, 2.295, 9.301], [6.003, 0.909, 1.308], [10.561, 3.654, 2.118], [6.421, 7.333, 9.09], [5.923, 7.947, 6.142], [7.763, 3.753, 3.535], [4.268, 7.203, 3.706], [1.091, 5.966, 10.364], [6.538, 9.144, 2.644], [8.786, 1.796, 8.432], [3.459, 9.651, 2.075], [2.923, 0.947, 5.499], [0.262, 7.306, 5.676], [10.245, 4.31, 6.417], [4.631, 4.574, 4.469], [0.465, 7.188, 2.407], [1.942, 3.487, 0.657], [0.707, 2.327, 7.398], [9.872, 5.205, 3.811], [3.621, 6.949, 8.897], [2.029, 2.869, 3.442], [9.473, 7.463, 9.167], [6.75, 4.899, 9.518]]}}, "run_times": ["melt and quench on the learned potential PET-MAD-S 1.6 (with VASP's single points, to correct its pressure), 6 runs (96 to 99 atoms): 6,491 to 7,224 s each on 4 vCPUs (AMD EPYC).", "r²SCAN+rVV10 relaxation in VASP, 6 runs (96 to 99 atoms): 255 to 1,175 s each on 16 vCPUs (AMD EPYC, Intel Xeon).", "r²SCAN response to a field in VASP, 4 runs (96 to 99 atoms): 770 to 1,406 s each on 16 vCPUs (AMD EPYC, Intel Xeon).", "r²SCAN+rVV10 force constants in VASP, 4 runs (96 to 99 atoms): 452 to 2,033 s each on 16 vCPUs (AMD EPYC, Intel Xeon).", "r²SCAN+rVV10 elastic constants in VASP, 6 runs (96 to 99 atoms): 644 to 1,374 s each on 16 vCPUs (AMD EPYC, Intel Xeon).", "HSE06 levels in VASP, 4 runs (96 to 99 atoms): 115 to 217 s each on 16 vCPUs (AMD EPYC, Intel Xeon).", "r²SCAN optical spectrum in VASP, 4 runs (96 to 99 atoms): 685 to 769 s each on 16 vCPUs (AMD EPYC, Intel Xeon)."]}